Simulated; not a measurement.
{"formula": "LaCuMnSe3", "space_group": "P2_1/m", "property": "surface energy and band edges", "of": {"face": "(1 0 0)", "termination": "Se, with Mn at 0.77 Å, Se at 1.50 Å and La at 1.89 Å beneath it as cut"}, "method": {"name": "r²SCAN on a slab, with HSE06 for the band edges that are marked so", "program": "dft", "known_error": "Magnets with a gap are untested, and on ten faces of other crystals ionisation energies were on average 0.8 eV too low in r²SCAN and 0.4 eV off in HSE06, and up to 1.7 and 1.1 too low."}, "notes": ["The slab was started in the crystal's magnetic order, and no other was tried at the face.", "The moments are sizes, for each element's outermost atoms, however deep those lie. Each is within a sphere whose radius is about 0.4 of its atom's shortest bond, so a change in that bond at the face changes the value by that alone.", "The cut breaks 11.4 Mn–Se (2.73 Å) bonds per nm², for the two new faces together.", "The slab's atoms weren't shaken in DFT, so any distortion that orders the orbitals at the face may have been missed. In our tests with a U on six faces whose ions have a choice of orbitals, shaking lowered two surface energies, by 12 and 23%.", "The slab is bare and stoichiometric. A learned potential (PET-OMat) chose its cut and starting positions, from which r²SCAN relaxed it, with its middle held. A reconstruction may have been missed.", "The remaining notes are on the crystal's structure and ground state.", "r²SCAN can choose the wrong magnetic order, or give one to a crystal that really has none."], "caution": "The crystal's structure or ground state is in some doubt; see the notes after the results.", "values": {"surface_energy_J_per_m2": 0.39, "ionisation_energy_eV": 5.58, "electron_affinity_eV": 4.58, "ionisation_energy_hse06_eV": 6.04, "electron_affinity_hse06_eV": 4.49, "gap_at_face_eV": 1.01, "tensile_surface_stress_averaged_over_directions_N_per_m": 0.3, "outer_atoms_move_out_from_slab_middle_A": {"Se": -0.04}, "moment_within_spheres_of_topmost_atoms_μB": {"Mn": 4.21}, "their_moment_within_spheres_in_the_crystal_μB": {"Mn": 4.4}}, "structure": {"cell": {"a": 7.999, "b": 4.011, "c": 8.756, "beta": 103.53}, "sites": [["La", "2e", 0.1911, 0.25, 0.244], ["Cu", "2e", 0.0772, 0.25, 0.5791], ["Mn", "2e", 0.6646, 0.25, 0.1546], ["Se", "2e", 0.1014, 0.25, 0.8641], ["Se", "2e", 0.5657, 0.25, 0.8433], ["Se", "2e", 0.7589, 0.25, 0.4765]], "relaxed_in": "r²SCAN", "starting_structure": "a calculated one from the Alexandria database", "slab": {"atoms": 72, "thickness_A": 23.3, "surface_cell": {"a": 8.02, "b": 8.76, "gamma": 90.0}}}, "ground_state": {"method": "r²SCAN", "program": "dft", "energy_above_hull_meV_per_atom": 24, "magnetic_order": "antiferromagnetic"}, "notes_on_the_results": {"notes": ["The remaining notes are on the crystal's structure and ground state.", "Without a U, the gap in r²SCAN of a compound with moments on an open d shell can be several times too narrow."]}, "run_times": {"this_property": ["The learned potential PET-OMat, first guess at the structure, which DFT may not use (24 atoms): 6 s on 4 vCPUs (AMD EPYC).", "The learned potential PET-OMat, screening and relaxations of candidate slabs, 3 runs (at most 96 atoms): from 82 s (1 face) to 5.0 min (13 faces) on 16 vCPUs (Intel Xeon), summing to 8.7 min.", "r²SCAN relaxation in a fixed cell, 6 runs (spin-polarised, cell with vacuum): from 45 s (48 atoms, 4 k-points, 6 steps) to 5.8 min (72 atoms, 6 k-points, 7 steps) on 16 vCPUs (Intel Xeon), summing to 11 min.", "r²SCAN single point, 12 runs (spin-polarised): from 12 s (24 atoms, 3×3×3 k-mesh) to 7.3 min (72 atoms, 12 k-points, cell with vacuum) on 16 vCPUs (Intel Xeon), summing to 18 min.", "r²SCAN single point with band energies, 4 runs (spin-polarised): from 12 s (24 atoms, 18 k-points, bands at 1 k-point) to 6.7 min (72 atoms, 12 k-points, bands at 17 k-points, cell with vacuum) on 16 vCPUs (Intel Xeon), summing to 15 min.", "HSE06 single point (24 atoms, 18 k-points, spin-polarised): 63 s on 32 vCPUs (Intel Xeon).", "HSE06 single point, 3 runs (48 atoms, 4 k-points, spin-polarised, cell with vacuum): 6.2 to 19 min each on 16 vCPUs (Intel Xeon), summing to 31 min.", "Together these used 23 vCPU-hours.", "These runs were for 3 cuts of its faces together."]}}